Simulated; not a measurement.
{"series": "Core levels after a step on hydroxylated anatase TiO₂(001), with 4.7 terminal OH per nm²: first TiL₄ binds at O–H and loses L as HL; and in this step O₃ enters a C–H bond of the grafted group's L", "what_changes": "the ligand L", "about": "These values are gathered from the members' own records, and the series may have further members that aren't given here. A pair of members is compared in the methods that have both. The methods disagree on it if two put it in opposite orders, each by more than any stated margin, and it's otherwise too close to tell if one is within that margin. Signs are counted likewise. A percentage is null where the mean size is within the margin. Agreement between methods doesn't show that they're right.", "quantities": [{"quantity": "Ti 2p3/2 binding energy from the clean face's vacuum level, in eV", "methods_and_checks": ["Plane-wave PAW DFT in VASP 6.6.1, as the difference of total energies with and without a core hole, corrected on a surface for the hole's periodic images. Each functional takes the same structure, which r²SCAN+rVV10 in our DFT code relaxed, mostly from a learned potential's proposal. Each element's binding energies are tied to one measured line, so the functionals' agreement on their size shows little, and it's their changes between members that test them. The runs have a frozen core, and on our test molecules r²SCAN's 2p shifts of Al, Si, P and S were on average 6 to 7% larger than all-electron PySCF's, by up to 0.6 eV, and some metals' were off by as large a share or more. A small shift whose initial- and final-state parts nearly cancel can be off by a larger one. A member with unlike atoms of an element gives the sort that its note names. Unless the quantity names an element, that atom can be of another element from one member to the next, as the one that binds comes first. Outside metals each face has its own zero, its vacuum level, so a change of binding energy between faces includes that of their potentials, and spectra wouldn't show it as it stands. Members can differ in their site and coverage, and their own records have the known errors."], "members": [{"member": "NMe₂", "note": "2p3/2 of Ti in C6H18N3O3Ti, bonded to 3 N, and to O of the surface; its sort is unchecked against measurements", "r²SCAN": 461.43, "HSE06": 461.44, "PBEsol": 461.12}, {"member": "OiPr", "note": "2p3/2 of Ti in C9H21O6Ti, bonded to 3 O, and to 2 O of the surface; its sort is unchecked against measurements", "r²SCAN": 462.64, "HSE06": 462.88, "PBEsol": 462.26}], "agreement": {"margin": 0.1, "all methods": {"on_each_member's_sign": {"agree": 2, "disagree": 0}, "on_each_pair's_order": {"agree": 1, "disagree": 0}}, "HSE06 against r²SCAN": {"on_each_member's_sign": {"agree": 2, "disagree": 0}, "on_each_pair's_order": {"agree": 1, "disagree": 0}, "mean_difference": 0.125, "mean_absolute_difference_as_percent_of_the_mean_size": 0.0, "mean_absolute_difference_in_changes_between_members_as_percent_of_their_mean_size": 19.0}, "PBEsol against r²SCAN": {"on_each_member's_sign": {"agree": 2, "disagree": 0}, "on_each_pair's_order": {"agree": 1, "disagree": 0}, "mean_difference": -0.345, "mean_absolute_difference_as_percent_of_the_mean_size": 0.1, "mean_absolute_difference_in_changes_between_members_as_percent_of_their_mean_size": 5.8}}}, {"quantity": "O 1s binding energy from the clean face's vacuum level, in eV", "methods_and_checks": ["Plane-wave PAW DFT in VASP 6.6.1, as the difference of total energies with and without a core hole, corrected on a surface for the hole's periodic images. Each functional takes the same structure, which r²SCAN+rVV10 in our DFT code relaxed, mostly from a learned potential's proposal. Each element's binding energies are tied to one measured line, so the functionals' agreement on their size shows little, and it's their changes between members that test them. The runs have a frozen core, and on our test molecules r²SCAN's 2p shifts of Al, Si, P and S were on average 6 to 7% larger than all-electron PySCF's, by up to 0.6 eV, and some metals' were off by as large a share or more. A small shift whose initial- and final-state parts nearly cancel can be off by a larger one. A member with unlike atoms of an element gives the sort that its note names. Unless the quantity names an element, that atom can be of another element from one member to the next, as the one that binds comes first. Outside metals each face has its own zero, its vacuum level, so a change of binding energy between faces includes that of their potentials, and spectra wouldn't show it as it stands. Members can differ in their site and coverage, and their own records have the known errors."], "members": [{"member": "NMe₂", "note": "1s of O in C6H18N3O3Ti, bonded to O and C, and to Ti of the surface; its own record has a doubt; its sort is unchecked against measurements. Its energy was slow to settle, probably as electrons drifted into a level that the hole pulls down, so every functional's value may include some or all of that transfer.", "r²SCAN": 538.64, "HSE06": 538.87, "PBEsol": 538.66}, {"member": "OiPr", "note": "1s of O in C9H21O6Ti, bonded to C and Ti; its sort is unchecked against measurements", "r²SCAN": 536.24, "HSE06": 536.25, "PBEsol": 536.36}], "agreement": {"margin": 0.1, "all methods": {"on_each_member's_sign": {"agree": 2, "disagree": 0}, "on_each_pair's_order": {"agree": 1, "disagree": 0}}, "HSE06 against r²SCAN": {"on_each_member's_sign": {"agree": 2, "disagree": 0}, "on_each_pair's_order": {"agree": 1, "disagree": 0}, "mean_difference": 0.12, "mean_absolute_difference_as_percent_of_the_mean_size": 0.0, "mean_absolute_difference_in_changes_between_members_as_percent_of_their_mean_size": 9.2}, "PBEsol against r²SCAN": {"on_each_member's_sign": {"agree": 2, "disagree": 0}, "on_each_pair's_order": {"agree": 1, "disagree": 0}, "mean_difference": 0.07, "mean_absolute_difference_as_percent_of_the_mean_size": 0.0, "mean_absolute_difference_in_changes_between_members_as_percent_of_their_mean_size": 4.2}}}, {"quantity": "C 1s binding energy from the clean face's vacuum level, in eV", "methods_and_checks": ["Plane-wave PAW DFT in VASP 6.6.1, as the difference of total energies with and without a core hole, corrected on a surface for the hole's periodic images. Each functional takes the same structure, which r²SCAN+rVV10 in our DFT code relaxed, mostly from a learned potential's proposal. Each element's binding energies are tied to one measured line, so the functionals' agreement on their size shows little, and it's their changes between members that test them. The runs have a frozen core, and on our test molecules r²SCAN's 2p shifts of Al, Si, P and S were on average 6 to 7% larger than all-electron PySCF's, by up to 0.6 eV, and some metals' were off by as large a share or more. A small shift whose initial- and final-state parts nearly cancel can be off by a larger one. A member with unlike atoms of an element gives the sort that its note names. Unless the quantity names an element, that atom can be of another element from one member to the next, as the one that binds comes first. Outside metals each face has its own zero, its vacuum level, so a change of binding energy between faces includes that of their potentials, and spectra wouldn't show it as it stands. Members can differ in their site and coverage, and their own records have the known errors."], "members": [{"member": "NMe₂", "note": "1s of C in C6H18N3O3Ti, bonded to 2 H, N and O; its sort is unchecked against measurements", "r²SCAN": 292.08, "HSE06": 292.26, "PBEsol": 291.93}, {"member": "OiPr", "note": "1s of C in C9H21O6Ti, bonded to H, O and 2 C; its sort is unchecked against measurements", "r²SCAN": 291.29, "HSE06": 291.35, "PBEsol": 291.33}], "agreement": {"margin": 0.1, "all methods": {"on_each_member's_sign": {"agree": 2, "disagree": 0}, "on_each_pair's_order": {"agree": 1, "disagree": 0}}, "HSE06 against r²SCAN": {"on_each_member's_sign": {"agree": 2, "disagree": 0}, "on_each_pair's_order": {"agree": 1, "disagree": 0}, "mean_difference": 0.12, "mean_absolute_difference_as_percent_of_the_mean_size": 0.0, "mean_absolute_difference_in_changes_between_members_as_percent_of_their_mean_size": 15.2}, "PBEsol against r²SCAN": {"on_each_member's_sign": {"agree": 2, "disagree": 0}, "on_each_pair's_order": {"agree": 1, "disagree": 0}, "mean_difference": -0.055, "mean_absolute_difference_as_percent_of_the_mean_size": 0.0, "mean_absolute_difference_in_changes_between_members_as_percent_of_their_mean_size": 24.1}}}, {"quantity": "shift from the substrate's own line, of a surface atom that the species has changed, in eV", "methods_and_checks": ["Plane-wave PAW DFT in VASP 6.6.1, as the difference of total energies with and without a core hole, corrected on a surface for the hole's periodic images. Each functional takes the same structure, which r²SCAN+rVV10 in our DFT code relaxed, mostly from a learned potential's proposal. Each element's binding energies are tied to one measured line, so the functionals' agreement on their size shows little, and it's their changes between members that test them. The runs have a frozen core, and on our test molecules r²SCAN's 2p shifts of Al, Si, P and S were on average 6 to 7% larger than all-electron PySCF's, by up to 0.6 eV, and some metals' were off by as large a share or more. A small shift whose initial- and final-state parts nearly cancel can be off by a larger one. A member with unlike atoms of an element gives the sort that its note names. Unless the quantity names an element, that atom can be of another element from one member to the next, as the one that binds comes first. Outside metals each face has its own zero, its vacuum level, so a change of binding energy between faces includes that of their potentials, and spectra wouldn't show it as it stands. Members can differ in their site and coverage, and their own records have the known errors."], "members": [{"member": "NMe₂", "note": "2p3/2 of surface Ti bonded to 5 O, and to O of the species; its own record has a doubt; its sort is unchecked against measurements. Its energy was slow to settle, probably as electrons drifted into a level that the hole pulls down, so every functional's value may include some or all of that transfer.", "HSE06": -0.08}, {"member": "OiPr", "note": "1s of surface O bonded to Ti, and to Ti of the species; its sort is unchecked against measurements", "r²SCAN": -0.24, "HSE06": -0.3, "PBEsol": -0.22}]}]}